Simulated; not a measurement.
{"formula": "Tl2Pb3HgCl8", "space_group": "R3m", "property": "electric field gradients and quadrupole couplings", "method": {"name": "r²SCAN+rVV10", "program": "dft", "known_error": "These runs use's own PAW data, which differ from the ground state's."}, "notes": ["The gradients are for atoms at rest. Vzz is the tensor's principal value of largest size. A coupling is the size of eQVzz/h, for the isotope's tabulated quadrupole moment Q (Stone, IAEA, INDC(NDS)-0833, 2021). A site's number counts its element's sites in the structure's order.", "Spin–orbit coupling is left out, which can move the gradients at and beside Tl, Pb and Hg. In our tests it moved some heavy elements' by next to nothing, and Bi's in Bi₂Se₃ by over half.", "The remaining notes are on the crystal's structure and ground state.", "Without spin–orbit coupling, the gap in r²SCAN+rVV10 of a halide of Tl or Pb is typically about 10% too narrow.", "With spin–orbit coupling a gap in r²SCAN+rVV10 is usually too narrow, so it needn't be nearer the real one than the gap without."], "caution": "Some of these results are doubtful; see the notes after them.", "structure": {"cell": {"a": 8.423, "c": 24.827}, "sites": [["Tl", "3a", 0, 0, 0], ["Tl", "3a", 0, 0, 0.3686], ["Pb", "9b", 0.1665, 0.8335, 0.8359], ["Hg", "3a", 0, 0, 0.646], ["Cl", "3a", 0, 0, 0.237], ["Cl", "3a", 0, 0, 0.7756], ["Cl", "9b", 0.1558, 0.8442, 0.096], ["Cl", "9b", 0.1817, 0.8183, 0.5662]], "relaxed_in": "r²SCAN+rVV10", "starting_structure": "a calculated one from the Alexandria database"}, "values": {"sites": {"Tl1": {"Vzz_1e21_V_per_m2": -9.83, "asymmetry": 0.0}, "Tl2": {"Vzz_1e21_V_per_m2": -2.35, "asymmetry": 0.0}, "Pb": {"Vzz_1e21_V_per_m2": -10.2, "asymmetry": 0.69}, "Hg": {"Vzz_1e21_V_per_m2": -5.29, "asymmetry": 0.0, "Vzz_axis": "along c (towards a neighbouring Cl)", "isotope": "201Hg", "quadrupole_coupling_size_MHz": 49.5, "highest_NQR_line_MHz": 24.7}, "Cl1": {"Vzz_1e21_V_per_m2": 0.53, "asymmetry": 0.0, "isotope": "35Cl", "quadrupole_coupling_size_MHz": 1.04, "highest_NQR_line_MHz": 0.522}, "Cl2": {"Vzz_1e21_V_per_m2": -2.19, "asymmetry": 0.0, "isotope": "35Cl", "quadrupole_coupling_size_MHz": 4.33, "highest_NQR_line_MHz": 2.17}, "Cl3": {"Vzz_1e21_V_per_m2": -3.36, "asymmetry": 0.93, "isotope": "35Cl", "quadrupole_coupling_size_MHz": 6.65, "highest_NQR_line_MHz": 3.77}, "Cl4": {"Vzz_1e21_V_per_m2": -5.68, "asymmetry": 0.31, "isotope": "35Cl", "quadrupole_coupling_size_MHz": 11.2, "highest_NQR_line_MHz": 5.7}}}, "ground_state": {"method": "r²SCAN+rVV10", "program": "dft", "energy_above_hull_meV_per_atom": 158, "magnetic_order": "none"}, "notes_on_the_results": {"notes": ["We haven't compared a gradient at Tl1, Tl2, Pb and Hg with measurement, so the known error doesn't cover it.", "Where the asymmetry is near 1, Vzz's sign and axis say little."]}, "run_times": {"this_property": ["r²SCAN+rVV10 single point with electric field gradients (14 atoms, 108 k-points): 30 s on 4 vCPUs (Intel Xeon)."]}}